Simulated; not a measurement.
{"formula": "MgAg", "space_group": "Pm-3m", "property": "relaxed structure and ground state", "method": {"name": "SCAN", "program": "VASP 6.6.1", "in_general": "The crystal is relaxed with density functional theory in VASP, a plane-wave PAW code, using SCAN, a meta-GGA functional, with spin. DFT starts from a learned potential's guess (PET-MAD or PET-OMat) where that lies near the starting structure, and from the starting structure too where the guess goes far. A few collinear magnetic orders are tried wherever a moment survives, and the relaxation keeps the starting symmetry unless such an order lowers it. All this is at 0 K, for perfectly ordered crystals, without zero-point energy, spin–orbit coupling, a Hubbard U or long-range dispersion forces. VASP gives the energies, forces and stresses, and our own optimiser moves the atoms and the cell, with the stress corrected for the finite cutoff."}, "values": {"volume_Å3_per_atom": 17.54, "density_g_per_cm3": 6.26, "formation_energy_eV_per_atom": -0.284, "band_gap_eV": 0.0, "magnetic_order": "none"}, "structure": {"cell": {"a": 3.274}, "sites": [["Mg", "1a", 0, 0, 0], ["Ag", "1b", 0.5, 0.5, 0.5]], "relaxed_in": "SCAN", "starting_structure": "a measured one from the Crystallography Open Database", "before_relaxation": {"space_group": "Pm-3m", "cell": {"a": 3.311}, "sites": [["Mg", "1a", 0, 0, 0], ["Ag", "1b", 0.5, 0.5, 0.5]]}}, "measured": ["Measured at an unlisted temperature: a = 3.311 Å (Matsuo et al., Scripta Metallurgica, 1978; COD 1509456). The relaxed volume is 3.3% smaller."], "notes_on_the_results": {"notes": ["Relaxed MgAg: space group Pm-3m, 2 atoms in the primitive cell, 17.54 Å³ per atom, 6.26 g/cm³", "Neighbours: Mg has 8 Ag at 2.84 Å and 6 Mg at 3.27 Å. Ag has 8 Mg at 2.84 Å and 6 Ag at 3.27 Å.", "Formation energy: −0.284 eV per atom, from hcp Mg (space group P6_3/mmc) and fcc Ag (space group Fm-3m).", "Magnetism: no moments. No lower state came from starting with parallel spins.", "Band gap (SCAN): none, so it is a metal. The density of states at the Fermi level, averaged over about 0.1 eV, is 0.26 per eV per atom."]}, "run_times": {"this_calculation": ["The learned potential PET-MAD, first guess at the structure, which DFT may not use (2 atoms): 14 s on 4 vCPUs (Intel Xeon).", "VASP, SCAN single point, 3 runs (2 atoms, light settings): from 22 s (1,024 k-points) to 37 s (1,024 k-points, spin-polarised) on 4 vCPUs (Intel Xeon), summing to 87 s.", "The learned potential PET-OMat, finite-difference Hessian to precondition DFT's relaxation, 2 runs (2 atoms): 8 to 11 s each on 4 vCPUs (Intel Xeon).", "VASP, SCAN relaxation, 2 runs (2 atoms, 3 steps): 74 s (1,372 k-points) and 1.9 min (3,456 k-points) on 4 vCPUs (Intel Xeon).", "VASP, SCAN single point with band energies (2 atoms, 1,372 k-points, bands at 140 k-points): 48 s on 4 vCPUs (Intel Xeon).", "Together these used 24 vCPU-minutes."]}}